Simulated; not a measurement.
{"formula": "Hf4GeSe5", "space_group": "C2/m", "property": "optical response and colour of a metal", "method": {"name": "r²SCAN", "program": "dft", "known_error": "In our tests on 21 metals, its reflectance near 633 nm missed the measured one by 4 percentage points in the median, but by 19 to 28 in copper, TiN and AuAl₂, and in an earlier test by 38 in VN."}, "notes": ["The spectrum is that of independent particles, without local fields or spin–orbit coupling. The free electrons' damping isn't calculated, but taken as 0.1 eV. The transitions between bands are smeared by 0.1 eV, and their lifetimes, which would smooth peaks and dips, are left out.", "A reflectance is a flat surface's at normal incidence, and the colour is that of its mirror reflection in daylight. They and ε are means over polarisations. The film is free-standing and has that mean ε, and the sunlight is AM1.5G. The sphere is far smaller than the wavelength, and a value for a range is a mean over photon energy.", "The lowest plasmon is taken as the first energy at which ε₁ rises through zero with an ε₂ under 2, or under 5 if that zero is sharp. The strongest peak of energy loss can lie far higher. Over 8 eV ε₁ often grazes zero, so the plasmon can be many eV wide, and another zero could have counted. Its energy hasn't been tested against measurement."], "values": {"unscreened_plasma_energy_of_free_electrons_eV": 3.32, "least_unscreened_plasma_energy_over_polarisations_eV": 2.02, "polarisation_of_plasmon_and_onset": "in the direction in which the crystal conducts best", "lowest_plasmon_eV": 19.29, "interband_onset_eV": null, "reflectance_percent": {"450 nm": 37, "550 nm": 35, "633 nm": 37, "650 nm": 37}, "permittivity_at_633_nm": {"ε1": 6.7, "ε2": 11}, "interband_ε2": {"0.5 eV": 6.7, "0.75 eV": 3.0, "1 eV": 5.5, "1.25 eV": 3.9, "1.5 eV": 8.4, "2 eV": 10, "3 eV": 8.9, "5 eV": 7.5}, "colour_CIELAB": {"L*": 66, "a*": 3, "b*": 0, "C*": 3}, "sunlight_absorbed_by_an_opaque_piece_percent": 61, "daylight_through_a_10_nm_film_percent": 41, "width_of_hyperbolic_range_eV": 0.32, "absorption_of_a_small_sphere_in_water_um2_per_um3": {"400 to 700 nm": 14, "700 to 1350 nm": 7.6}, "mean_interband_ε2_from_800_to_2500_nm": 4.8}, "structure": {"cell": {"a": 16.445, "b": 3.767, "c": 7.665, "beta": 102.09}, "sites": [["Hf", "4i", 0.1645, 0, 0.0814], ["Hf", "4i", 0.4977, 0, 0.7568], ["Ge", "2a", 0, 0, 0], ["Se", "2c", 0, 0, 0.5], ["Se", "4i", 0.3316, 0, 0.175], ["Se", "4i", 0.3336, 0, 0.6726]], "relaxed_in": "r²SCAN", "starting_structure": "a calculated one from the Alexandria database"}, "ground_state": {"method": "r²SCAN", "program": "dft", "energy_above_hull_meV_per_atom": 41, "magnetic_order": "none"}, "notes_on_the_results": {"notes": ["The free electrons' plasma energy is 3.32 eV (4.0 along a, 3.6 along b and 2.0 perpendicular to the ab plane). The plasmon is given for light polarised in the direction in which the crystal conducts best. That polarisation's ε₁ first rises through zero at 1.20 eV, but with an ε₂ of 4.5 that is too damped to count as a plasmon. With such a loss a zero counts only if its width is under a fifth of its energy, and this one's width is 0.28 eV, which depends on the assumed damping. The lowest zero that is sharp, or has little loss, is the plasmon at 19.29 eV.", "Up to 8 eV, the mean ε₂ of the transitions between bands has a local peak of 11 at 1.8 eV. For light polarised in the direction in which the crystal conducts best, the ε₂ of the transitions between bands is already over 1 at 0.3 eV, the lowest energy that is looked at, so no onset is given. A clear window, in which it stays under 1 just above the plasmon, is looked for only where the plasmon lies under 5 eV.", "At 633 nm, depending on the polarisation, the reflectance runs from 35 to 40%, a contrast of 4 points by the unrounded values.", "Between 0.5 and 5 eV, a small sphere of it in water absorbs with its most prominent peak at 0.93 eV, where its cross-section for each volume is 16 μm² per μm³ and ε is −3.0 + 2.7i for the polarisation that absorbs most. By 5 eV that cross-section has risen further, to 35. The sphere's plasmon needs ε₁ near −3.5 and a small ε₂.", "From 0.64 eV to 0.96 eV the crystal is hyperbolic: ε₁ is negative for one polarisation and positive for another, and in both larger in size than ε₂. The loss matters least at 0.74 eV, where ε is −14 + 4.9i along b and 8.7 + 3.0i perpendicular to the ab plane. Its lower end is set by the positive ε₁, and just beyond it ε is 3.8 + 3.9i perpendicular to the ab plane. Its upper end is set by the negative ε₁, and just beyond it ε is −6.9 + 6.9i at 3° from a."]}, "run_times": {"this_property": ["r²SCAN single point with independent-particle optics (10 atoms, 288 k-points, 144-point k-mesh for the optics, 186 bands, k·p interpolation between the k-points): 1.9 min on 16 vCPUs (Intel Xeon)."]}}